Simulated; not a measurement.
{"formula": "K3MnCr2S6", "space_group": "C2/m", "property": "band gap", "method": {"name": "HSE06, without phonons or spin–orbit coupling", "program": "dft", "known_error": "In our tests on 44 magnetic insulators of 3d metals, HSE06 missed the measured gap, mostly an edge of absorption, by 0.7 eV on average, and was usually too wide."}, "notes": ["The least direct gap is taken within one spin.", "HSE06's band edges were sought on its k-mesh, at points where the ground state's bands lie at or near their edges, and where its own levels pointed to a narrower gap. So a place that symmetry doesn't fix is usually taken from those bands, and is only rough.", "HSE06 can open a false gap in a magnetic chalcogenide, pnictide or intermetallic compound of V, Cr, Fe, Co or Ni that is really a metal, or make a real gap far too wide: in one of our tests three times the measured one.", "Coordinates of k are in the reciprocal axes of the conventional cell.", "The remaining notes are on the crystal's structure and ground state.", "r²SCAN can choose the wrong magnetic order, or give one to a crystal that really has none."], "caution": "The crystal's structure or ground state is in some doubt; see the notes after the results.", "structure": {"cell": {"a": 6.295, "b": 11.105, "c": 7.392, "beta": 106.09}, "sites": [["K", "2a", 0, 0, 0], ["K", "4g", 0, 0.337, 0], ["Mn", "2d", 0, 0.5, 0.5], ["Cr", "4h", 0, 0.1687, 0.5], ["S", "4i", 0.2274, 0, 0.6711], ["S", "8j", 0.2314, 0.3278, 0.6834]], "relaxed_in": "r²SCAN", "starting_structure": "a calculated one from the Alexandria database"}, "values": {"band_gap_eV": 0.8, "gap_type": "indirect, but nearly direct", "valence_top_at": "near k = (0.61, 0, −0.6)", "conduction_bottom_at": "zone-boundary point k = (0, 1, 0)", "least_direct_gap_eV": 0.82, "least_direct_gap_at": "near k = (0.48, 0, −0.49)"}, "ground_state": {"method": "r²SCAN", "program": "dft", "energy_above_hull_meV_per_atom": 38, "band_gap_eV": 0.1, "magnetic_order": "ferromagnetic", "kind_of_order_is_decided_in_this_method": false}, "notes_on_the_results": {"notes": ["Both edges belong to the majority spin.", "The remaining notes are on the crystal's structure and ground state.", "The magnetic order is undecided, since the lowest states are too close to rank with confidence.", "The gap depends on the order: in r²SCAN and on the same k-points, another state, with opposed spins and no net moment, has a gap that is 0.14 eV wider.", "Calculated moments can open a gap as narrow as this crystal's in one that is really a metal, as r²SCAN's do in TaSe₂, though a real gap may also be wider."]}, "run_times": {"this_property": ["HSE06 single point with band energies, 3 runs (12 atoms, 30 k-points, spin-polarised): from 40 s (bands at 6 k-points) to 74 s (bands at 9 k-points) on 16 vCPUs (Intel Xeon), summing to 2.9 min.", "PBEsol+U single point, 6 runs (12 atoms, 12 k-points, spin-polarised): 8 to 12 s each on 4 vCPUs (Intel Xeon), summing to 60 s.", "PBEsol+U search for the lowest filling of the orbitals (12 atoms, 12 k-points, spin-polarised, light settings): 13 s on 4 vCPUs (Intel Xeon).", "Together these used 50 vCPU-minutes."]}}